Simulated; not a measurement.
{"material": "Ta₅Si₃ on AlN(000-1)", "family": "contacts to nitride semiconductors", "design": {"semiconductor": "AlN", "face": "(000-1)", "contact": "Ta5Si3"}, "name": "Ta₅Si₃ on AlN(000-1)", "semiconductor": "AlN", "semiconductor_face": "(000-1)", "contact": "Ta5Si3", "contact_structure": "relaxed from COD 1528331", "contact_space_group": "I4/mcm", "spin": "none, so any magnetic order is left out", "terminating_element": null, "segregated_element": null, "method": "Periodic cells of alternating semiconductor and contact, each with two interfaces and its own orientation of the contact, which takes the strain. The learned potential PET-MAD chose each cell's endings and arrangement. Our DFT code then relaxed all but the semiconductor's middle in r²SCAN (PAW, 480 eV). A barrier joins r²SCAN's Fermi level to the bulk's HSE06 band edges through the electrostatic potential in that middle, with spin–orbit coupling in the valence edge. It is the named face's, and the interface energy is the mean of that face's and the opposite one's. The interface energy is against the bulk semiconductor and the strained contact, whose strain energy is the learned potential's, at the chemical potentials given, which are in the middle of any range that is left free, and against the pure element for any added atoms. That with no reservoir has each cell at the potentials that favour it least, of those that the two crystals allow. A relaxation has settled once its forces are under 0.12 eV/Å and the next step promises under 0.03 eV, or once they are under 0.35 eV/Å and two steps have gained under 0.03 eV.", "check_against_measurements": {"summary": "This method failed its comparison with measurements on such contacts. Against published electron barriers of 13 contacts on GaN and AlN, it was 1.16 eV off (root mean square), though studies of n-type and p-type layers differ by more than that among themselves. Within one study, the difference between two contacts was 1.00 eV off, which is worse than the 0.42 eV of predicting none. AlGaN₂, BN, most compounds and interface energies are unchecked. That comparison came before the search was made to favour stoichiometric faces, and a rerun of most of its cases was still worse than predicting none. The calculated gaps of GaN and AlN are 3.15 and 5.61 eV, against a measured 3.43 (Liu et al., MRS Proceedings) and 6.02 (Physical Review B 82, 075208, 2010). So these values are this method's, and aren't known to be a real contact's.", "properties": {}}, "notes": ["with one cell, the barrier is that of the arrangement found, and another search could give a different one", "on this polar face the barrier is rough, as the potential's slope in the semiconductor's middle is followed in a straight line to the face", "every interface is clean and at 0 K; the search lets the outer 3 to 4 Å of each crystal mix, which for a reactive metal can take up most or all of the contact, as that may be only 11 Å thick", "the search is short and can miss the lowest arrangement, and the barriers have no image lowering or band bending", "the k-mesh is shifted to leave out the zone's centre, so states at a band's very edge aren't sampled; a negative barrier means that the Fermi level lies in the band, and its size is rough", "VASP supplied the band edges' small steps from the k-mesh to the true extrema, and the spin–orbit shift", "in choosing the cells, any more or less N than a stoichiometric face has was priced at whichever end of the semiconductor's range of chemical potentials favours it least", "the search could add or remove outer atoms, so the element that meets the contact needn't be the one that usually ends this face"], "electron_barrier_eV": 2.15, "hole_barrier_eV": 3.45, "hse06_band_gap_eV": 5.61, "interface_energy_J_per_m2": 2.82, "interface_energy_with_no_reservoir_J_per_m2": 3.27, "values_are": "means over the cells", "cells_without_a_result": 0, "barrier_standard_error_eV": 0.27, "barrier_standard_error_is": "from the 0.27 eV by which such a contact's cells usually scatter", "chemical_potentials_against_the_elements_eV": {"Al": -1.63, "N": -1.63, "Ta": -0.53, "Si": -0.89}, "cells": [{"contact_face": "(103)", "contact_strains_percent": [-4.8, -6.0], "area_angstrom2": 66.8, "formula": "Al72N72Si27Ta38", "electron_barrier_eV": 2.15, "hole_barrier_eV": 3.45, "interface_energy_J_per_m2": 2.82, "rough_electron_barrier_at_the_opposite_face_eV": 2.41, "k_mesh": [4, 4, 1], "largest_force_eV_per_angstrom": 0.068, "relaxation_settled": true, "thickest_mixed_layer_angstrom": 0.0, "contact_atoms": 65, "contact_atoms_over_3.6_angstrom_from_the_semiconductors": 46, "structure_from_the_learned_potential": {"lattice_angstrom": [[-3.106, 5.38, 0.0], [-7.765, -8.069, 0.0], [-2.692, -1.849, 37.566]], "species": ["Ta", "Ta", "Si", "Si", "Ta", "Ta", "Ta", "Si", "Ta", "Ta", "Ta", "Si", "Ta", "Si", "Ta", "Si", "Si", "Si", "Al", "Al", "Al", "Al", "Al", "Al", "Al", "Al", "N", "N", "N", "N", "N", "N", "N", "N", "Al", "Al", "Al", "Al", "Al", "Al", "Al", "Al", "N", "N", "N", "N", "N", "N", "N", "N", "Al", "Al", "Al", "Al", "Al", "Al", "Al", "Al", "N", "N", "N", "N", "N", "N", "N", "N", "Al", "Al", "Al", "Al", "Al", "Al", "Al", "Al", "N", "N", "N", "N", "N", "N", "N", "N", "Al", "Al", "Al", "Al", "Al", "Al", "Al", "Al", "N", "N", "N", "N", "N", "N", "N", "N", "Al", "Al", "Al", "Al", "Al", "Al", "Al", "Al", "N", "N", "N", "N", "N", "N", "N", "N", "Al", "Al", "Al", "Al", "Al", "Al", "Al", "Al", "N", "N", "N", "N", "N", "N", "N", "N", "Al", "Al", "Al", "Al", "Al", "Al", "Al", "Al", "N", "N", "N", "N", "N", "N", "N", "N", "Al", "Al", "Al", "Al", "Al", "Al", "Al", "Al", "N", "N", "N", "N", "N", "N", "N", "N", "Si", "Si", "Si", "Si", "Ta", "Ta", "Ta", "Ta", "Si", "Ta", "Ta", "Si", "Ta", "Si", "Ta", "Ta", "Si", "Ta", "Ta", "Si", "Ta", "Si", "Ta", "Ta", "Ta", "Si", "Ta", "Si", "Ta", "Si", "Ta", "Ta", "Ta", "Si", "Ta", "Si", "Ta", "Si", "Ta", "Ta", "Ta", "Si", "Ta", "Si", "Ta", "Si", "Ta"], "cartesian_positions_angstrom": [[-8.676, -1.138, -15.638], [-2.743, 4.719, -15.263], [-6.122, -4.16, -15.211], [-2.888, 2.189, -14.863], [-4.389, 0.1, -14.84], [-8.131, -5.68, -14.782], [-2.12, -2.08, -14.298], [-6.6, -0.859, -14.164], [-4.85, -2.563, -13.79], [-7.701, -3.021, -13.501], [-1.637, 0.514, -13.097], [-9.937, -1.948, -13.109], [-5.486, -5.167, -12.973], [-6.218, 1.172, -12.985], [-2.514, 3.624, -12.649], [-3.976, 1.592, -12.618], [-3.606, -0.92, -12.48], [-7.924, -5.273, -12.222], [-4.681, -2.646, -10.451], [-7.795, -2.685, -10.418], [-7.768, -8.029, -10.351], [-6.237, 0.042, -10.28], [-4.628, 2.633, -10.186], [-6.246, -5.364, -10.178], [-3.097, -0.044, -10.156], [-9.259, -5.385, -10.076], [-6.224, -1.765, -9.773], [-3.094, 3.599, -9.729], [-4.673, -4.426, -9.723], [-9.324, -1.798, -9.676], [-3.085, -1.869, -9.676], [-4.66, 0.856, -9.63], [-1.552, 0.869, -9.634], [-7.749, -4.411, -9.549], [-6.224, -1.79, -7.801], [-4.668, -4.464, -7.764], [-9.309, -1.796, -7.755], [-3.116, -1.826, -7.741], [-3.101, 3.601, -7.73], [-4.663, 0.878, -7.707], [-1.541, 0.877, -7.702], [-7.75, -4.449, -7.679], [-6.228, -0.001, -7.198], [-4.647, 2.685, -7.191], [-4.679, -2.683, -7.191], [-1.557, 2.686, -7.186], [-3.102, -0.025, -7.183], [-6.201, -5.381, -7.178], [-10.858, -2.694, -7.164], [-7.758, -2.66, -7.156], [-7.759, -2.675, -5.254], [-6.221, -0.004, -5.272], [-4.657, 2.688, -5.26], [-6.204, -5.381, -5.263], [-4.668, -2.689, -5.269], [-3.106, -0.011, -5.259], [-9.318, -5.38, -5.256], [0.009, 0.0, -5.251], [-9.317, -1.79, -4.681], [-4.658, -4.48, -4.69], [-3.107, -1.801, -4.694], [-7.764, -4.481, -4.699], [-6.209, -1.788, -4.682], [-4.66, 0.892, -4.702], [-3.107, 3.584, -4.689], [-1.554, 0.893, -4.695], [-9.318, -1.793, -2.781], [-4.659, -4.483, -2.781], [-3.106, -1.793, -2.781], [-7.765, -4.483, -2.781], [-6.212, -1.793, -2.781], [-4.659, 0.897, -2.781], [-3.106, 3.586, -2.781], [-1.553, 0.897, -2.781], [-7.765, -2.69, -2.193], [-6.212, 0.0, -2.193], [-4.659, 2.69, -2.193], [-6.212, -5.38, -2.193], [-4.659, -2.69, -2.193], [-3.106, 0.0, -2.193], [-9.318, -5.38, -2.193], [0.0, 0.0, -2.193], [-7.765, -2.69, -0.294], [-6.212, 0.0, -0.294], [-4.659, 2.69, -0.294], [-6.212, -5.38, -0.294], [-4.659, -2.69, -0.294], [-3.106, 0.0, -0.294], [-9.318, -5.38, -0.294], [0.0, 0.0, -0.294], [-9.318, -1.793, 0.294], [-4.659, -4.483, 0.294], [-3.106, -1.793, 0.294], [-7.765, -4.483, 0.294], [-6.212, -1.793, 0.294], [-4.659, 0.897, 0.294], [-3.106, 3.586, 0.294], [-1.553, 0.897, 0.294], [-9.318, -1.793, 2.193], [-4.659, -4.483, 2.193], [-3.106, -1.793, 2.193], [-7.765, -4.483, 2.193], [-6.212, -1.793, 2.193], [-4.659, 0.897, 2.193], [-3.106, 3.586, 2.193], [-1.553, 0.897, 2.193], [-7.765, -2.69, 2.781], [-6.212, 0.0, 2.781], [-4.659, 2.69, 2.781], [-6.212, -5.38, 2.781], [-4.659, -2.69, 2.781], [-3.106, 0.0, 2.781], [-9.318, -5.38, 2.781], [0.0, 0.0, 2.781], [-7.759, -2.685, 4.671], [-6.205, 0.002, 4.675], [-4.66, 2.685, 4.672], [-6.207, -5.378, 4.661], [-4.652, -2.686, 4.672], [-3.108, -0.004, 4.681], [-9.326, -5.383, 4.666], [-0.007, -0.0, 4.669], [-9.322, -1.792, 5.262], [-4.654, -4.478, 5.281], [-3.099, -1.8, 5.308], [-7.767, -4.488, 5.248], [-6.198, -1.788, 5.292], [-4.657, 0.898, 5.308], [-3.116, 3.584, 5.283], [-1.562, 0.895, 5.286], [-7.769, -4.492, 7.111], [-9.329, -1.789, 7.135], [-4.652, -4.468, 7.162], [-3.124, 3.589, 7.167], [-1.569, 0.897, 7.172], [-6.188, -1.786, 7.181], [-4.66, 0.896, 7.202], [-3.088, -1.814, 7.201], [-7.766, -2.702, 7.693], [-6.212, -5.366, 7.745], [-1.56, 2.706, 7.753], [-0.012, 0.005, 7.767], [-6.224, 0.014, 7.818], [-3.112, -0.022, 7.82], [-4.634, -2.693, 7.845], [-4.643, 2.674, 7.88], [-7.774, -2.727, 9.523], [-6.205, -5.353, 9.604], [-9.354, -5.308, 9.615], [-0.022, 0.008, 9.642], [-3.112, -0.065, 9.691], [-6.267, 0.023, 9.698], [-4.603, -2.698, 9.748], [-4.599, 2.676, 9.799], [-9.303, -1.787, 10.113], [-6.239, -1.819, 10.138], [-1.582, 0.956, 10.189], [-7.757, -4.486, 10.223], [-4.68, 0.805, 10.371], [-3.073, 3.659, 10.361], [-4.713, -4.478, 10.402], [-3.041, -1.826, 10.442], [-6.609, -2.0, 11.865], [-8.931, -1.808, 11.867], [-8.051, -4.674, 12.085], [-4.511, 0.336, 12.19], [-1.846, 1.193, 12.181], [-5.326, -4.401, 12.489], [-2.662, -1.534, 12.562], [-2.717, 4.238, 12.646], [-3.926, 2.216, 13.44], [-5.097, -1.787, 13.745], [-7.039, -6.388, 13.905], [-7.559, -0.822, 14.202], [-6.112, 1.284, 14.189], [-1.308, 0.014, 14.313], [-7.72, -3.37, 14.424], [-1.823, 2.462, 14.881], [-10.112, -3.215, 15.266], [-3.595, 0.33, 15.342], [-5.262, -4.262, 15.761], [-3.77, -2.215, 15.927], [-4.333, 3.37, 15.843], [-7.522, -5.269, 16.206], [-6.053, -1.064, 16.33], [-8.865, -1.541, 16.642], [-0.773, 0.653, 17.033], [-7.124, -3.195, 17.111], [-5.592, 1.533, 17.467], [-3.051, 1.786, 17.508], [-9.367, -4.189, 17.615], [-7.604, 0.094, 18.017], [-3.231, -0.736, 18.018], [-5.048, -2.936, 18.432], [-6.858, -5.111, 18.849], [-5.593, -0.593, 18.891], [-3.829, 3.707, 19.172], [-10.125, -2.27, 19.3], [-7.582, -2.039, 19.418], [-2.977, -2.675, 19.726], [-1.531, 1.55, 19.747], [-4.321, 1.062, 20.174], [-7.144, 0.594, 20.595], [-2.553, -0.597, 20.567], [-8.855, -3.869, 20.984], [-6.319, -3.671, 21.082], [-4.814, -1.605, 21.159], [-3.063, 2.734, 21.484], [-6.454, -6.211, 21.553]]}, "structure_relaxed_in_r2scan": {"lattice_angstrom": [[-3.106, 5.38, 0.0], [-7.765, -8.069, 0.0], [-2.723, -1.951, 37.631]], "species": ["Ta", "Ta", "Si", "Si", "Ta", "Ta", "Ta", "Si", "Ta", "Ta", "Ta", "Si", "Ta", "Si", "Ta", "Si", "Si", "Si", "Al", "Al", "Al", "Al", "Al", "Al", "Al", "Al", "N", "N", "N", "N", "N", "N", "N", "N", "Al", "Al", "Al", "Al", "Al", "Al", "Al", "Al", "N", "N", "N", "N", "N", "N", "N", "N", "Al", "Al", "Al", "Al", "Al", "Al", "Al", "Al", "N", "N", "N", "N", "N", "N", "N", "N", "Al", "Al", "Al", "Al", "Al", "Al", "Al", "Al", "N", "N", "N", "N", "N", "N", "N", "N", "Al", "Al", "Al", "Al", "Al", "Al", "Al", "Al", "N", "N", "N", "N", "N", "N", "N", "N", "Al", "Al", "Al", "Al", "Al", "Al", "Al", "Al", "N", "N", "N", "N", "N", "N", "N", "N", "Al", "Al", "Al", "Al", "Al", "Al", "Al", "Al", "N", "N", "N", "N", "N", "N", "N", "N", "Al", "Al", "Al", "Al", "Al", "Al", "Al", "Al", "N", "N", "N", "N", "N", "N", "N", "N", "Al", "Al", "Al", "Al", "Al", "Al", "Al", "Al", "N", "N", "N", "N", "N", "N", "N", "N", "Si", "Si", "Si", "Si", "Ta", "Ta", "Ta", "Ta", "Si", "Ta", "Ta", "Si", "Ta", "Si", "Ta", "Ta", "Si", "Ta", "Ta", "Si", "Ta", "Si", "Ta", "Ta", "Ta", "Si", "Ta", "Si", "Ta", "Si", "Ta", "Ta", "Ta", "Si", "Ta", "Si", "Ta", "Si", "Ta", "Ta", "Ta", "Si", "Ta", "Si", "Ta", "Si", "Ta"], "cartesian_positions_angstrom": [[-8.668, -1.025, -15.679], [-2.746, 4.821, -15.288], [-6.111, -4.048, -15.23], [-2.895, 2.278, -14.921], [-4.389, 0.2, -14.883], [-8.136, -5.567, -14.844], [-2.119, -1.993, -14.368], [-6.595, -0.764, -14.164], [-4.82, -2.458, -13.813], [-7.723, -2.923, -13.495], [-1.627, 0.615, -13.211], [-9.95, -1.834, -13.128], [-5.489, -5.075, -13.003], [-6.221, 1.252, -12.975], [-2.52, 3.712, -12.73], [-3.977, 1.702, -12.66], [-3.595, -0.789, -12.504], [-7.929, -5.205, -12.268], [-4.705, -2.676, -10.464], [-7.804, -2.686, -10.413], [-7.778, -8.056, -10.321], [-6.243, 0.04, -10.324], [-4.614, 2.626, -10.239], [-6.235, -5.362, -10.232], [-3.103, -0.052, -10.19], [-9.284, -5.376, -10.134], [-6.233, -1.767, -9.768], [-3.107, 3.59, -9.653], [-4.668, -4.439, -9.689], [-9.339, -1.794, -9.675], [-3.087, -1.879, -9.701], [-4.66, 0.85, -9.63], [-1.563, 0.878, -9.637], [-7.756, -4.431, -9.576], [-6.222, -1.792, -7.832], [-4.665, -4.472, -7.783], [-9.314, -1.798, -7.778], [-3.112, -1.836, -7.784], [-3.106, 3.588, -7.734], [-4.665, 0.871, -7.741], [-1.547, 0.877, -7.733], [-7.754, -4.462, -7.716], [-6.226, -0.007, -7.185], [-4.656, 2.674, -7.171], [-4.676, -2.684, -7.186], [-1.553, 2.681, -7.166], [-3.103, -0.033, -7.181], [-6.204, -5.384, -7.169], [-10.862, -2.695, -7.156], [-7.759, -2.669, -7.163], [-7.76, -2.68, -5.271], [-6.219, -0.008, -5.282], [-4.661, 2.682, -5.268], [-6.206, -5.383, -5.273], [-4.668, -2.69, -5.282], [-3.107, -0.016, -5.274], [-9.318, -5.384, -5.263], [0.006, -0.002, -5.261], [-9.318, -1.794, -4.674], [-4.659, -4.482, -4.682], [-3.109, -1.804, -4.682], [-7.764, -4.482, -4.685], [-6.211, -1.792, -4.674], [-4.66, 0.887, -4.688], [-3.108, 3.581, -4.679], [-1.556, 0.89, -4.682], [-9.318, -1.793, -2.781], [-4.659, -4.483, -2.781], [-3.106, -1.793, -2.781], [-7.765, -4.483, -2.781], [-6.212, -1.793, -2.781], [-4.659, 0.897, -2.781], [-3.106, 3.586, -2.781], [-1.553, 0.897, -2.781], [-7.765, -2.69, -2.193], [-6.212, 0.0, -2.193], [-4.659, 2.69, -2.193], [-6.212, -5.38, -2.193], [-4.659, -2.69, -2.193], [-3.106, 0.0, -2.193], [-9.318, -5.38, -2.193], [0.0, 0.0, -2.193], [-7.765, -2.69, -0.294], [-6.212, 0.0, -0.294], [-4.659, 2.69, -0.294], [-6.212, -5.38, -0.294], [-4.659, -2.69, -0.294], [-3.106, 0.0, -0.294], [-9.318, -5.38, -0.294], [0.0, 0.0, -0.294], [-9.318, -1.793, 0.294], [-4.659, -4.483, 0.294], [-3.106, -1.793, 0.294], [-7.765, -4.483, 0.294], [-6.212, -1.793, 0.294], [-4.659, 0.897, 0.294], [-3.106, 3.586, 0.294], [-1.553, 0.897, 0.294], [-9.318, -1.793, 2.193], [-4.659, -4.483, 2.193], [-3.106, -1.793, 2.193], [-7.765, -4.483, 2.193], [-6.212, -1.793, 2.193], [-4.659, 0.897, 2.193], [-3.106, 3.586, 2.193], [-1.553, 0.897, 2.193], [-7.765, -2.69, 2.781], [-6.212, 0.0, 2.781], [-4.659, 2.69, 2.781], [-6.212, -5.38, 2.781], [-4.659, -2.69, 2.781], [-3.106, 0.0, 2.781], [-9.318, -5.38, 2.781], [0.0, 0.0, 2.781], [-7.76, -2.684, 4.681], [-6.204, 0.002, 4.684], [-4.659, 2.685, 4.684], [-6.208, -5.378, 4.67], [-4.65, -2.686, 4.681], [-3.108, -0.006, 4.689], [-9.329, -5.383, 4.676], [-0.009, -0.0, 4.681], [-9.324, -1.79, 5.25], [-4.653, -4.478, 5.267], [-3.098, -1.8, 5.297], [-7.769, -4.488, 5.234], [-6.198, -1.79, 5.28], [-4.656, 0.896, 5.297], [-3.116, 3.585, 5.276], [-1.565, 0.896, 5.275], [-7.773, -4.492, 7.11], [-9.334, -1.786, 7.139], [-4.647, -4.467, 7.162], [-3.124, 3.589, 7.181], [-1.573, 0.898, 7.18], [-6.184, -1.789, 7.186], [-4.655, 0.893, 7.209], [-3.083, -1.814, 7.21], [-7.767, -2.7, 7.661], [-6.21, -5.358, 7.71], [-1.557, 2.704, 7.733], [-0.015, 0.01, 7.737], [-6.221, 0.009, 7.792], [-3.111, -0.022, 7.805], [-4.632, -2.694, 7.816], [-4.642, 2.669, 7.85], [-7.781, -2.716, 9.509], [-6.21, -5.341, 9.59], [-9.353, -5.308, 9.627], [-0.036, 0.016, 9.645], [-3.108, -0.068, 9.714], [-6.255, 0.015, 9.696], [-4.591, -2.694, 9.757], [-4.598, 2.671, 9.81], [-9.313, -1.77, 10.053], [-6.235, -1.826, 10.105], [-1.587, 0.956, 10.184], [-7.759, -4.475, 10.183], [-4.677, 0.805, 10.352], [-3.074, 3.663, 10.289], [-4.703, -4.49, 10.352], [-3.032, -1.829, 10.408], [-6.631, -2.076, 11.84], [-8.947, -1.832, 11.819], [-8.004, -4.666, 12.063], [-4.513, 0.329, 12.18], [-1.882, 1.23, 12.191], [-5.233, -4.413, 12.456], [-2.674, -1.564, 12.583], [-2.678, 4.212, 12.66], [-3.928, 2.208, 13.415], [-5.153, -1.785, 13.718], [-7.036, -6.393, 13.86], [-7.582, -0.82, 14.209], [-6.101, 1.286, 14.207], [-1.299, 0.014, 14.284], [-7.699, -3.36, 14.421], [-1.83, 2.452, 14.913], [-10.106, -3.208, 15.248], [-3.589, 0.332, 15.308], [-5.267, -4.236, 15.746], [-3.76, -2.2, 15.886], [-4.323, 3.385, 15.838], [-7.52, -5.275, 16.194], [-6.048, -1.049, 16.304], [-8.865, -1.537, 16.631], [-0.774, 0.643, 17.041], [-7.126, -3.186, 17.109], [-5.599, 1.554, 17.481], [-3.052, 1.789, 17.491], [-9.369, -4.186, 17.615], [-7.624, 0.099, 18.01], [-3.229, -0.729, 17.999], [-5.05, -2.923, 18.417], [-6.879, -5.108, 18.874], [-5.601, -0.582, 18.884], [-3.829, 3.705, 19.172], [-10.137, -2.273, 19.319], [-7.6, -2.038, 19.409], [-2.99, -2.669, 19.733], [-1.544, 1.572, 19.735], [-4.342, 1.066, 20.2], [-7.16, 0.592, 20.613], [-2.557, -0.589, 20.573], [-8.877, -3.856, 21.028], [-6.35, -3.662, 21.1], [-4.843, -1.603, 21.147], [-3.084, 2.746, 21.507], [-6.473, -6.204, 21.568]]}}], "notes_on_the_results": {"notes": ["the search could add or remove atoms at the chemical potentials given, as if from a reservoir, and the interface energy includes what that gained; had the two crystals been their only source, with pure elements left over, the same cells would give 3.27 J/m², or less if those elements reacted in turn"]}, "run_times": ["structure search with the learned potential PET-MAD (209 atoms): 1,064 s on 16 vCPUs (AMD EPYC).", "r²SCAN relaxation in our DFT code (209 atoms): 172 s on 16 vCPUs (AMD EPYC).", "r²SCAN single point in our DFT code (209 atoms): 971 s on 16 vCPUs (AMD EPYC)."]}